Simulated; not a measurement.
{"formula": "BaTaTeO6", "space_group": "P-31c", "property": "magnetic ground state among collinear orders", "method": {"name": "r²SCAN", "program": "dft", "known_error": "On oxides and halides that come out as metals without a U in our tests, it told rightly whether a magnet has a net moment or is an antiferromagnet in 25 of 44, and gave moments to 32 of 38 that have no magnetic order. Its competing phases and elements may have used any of our builds. Put on one zero, their energies agreed within 0.13 meV per atom in nine of ten, but about one magnetic run in fifty ended in another state."}, "notes": ["The values leave out spin–orbit coupling."], "caution": "Some of these results are doubtful; see the notes after them.", "structure": {"cell": {"a": 5.446, "c": 11.331}, "sites": [["Ba", "2b", 0, 0, 0], ["Ta", "2c", "1/3", "2/3", 0.25], ["Te", "2d", "2/3", "1/3", 0.25], ["O", "12i", 0.0046, 0.399, 0.15]], "relaxed_in": "r²SCAN", "starting_structure": "a calculated one from the Alexandria database"}, "values": {"magnetic_order": "none", "kind_of_order_is_decided_in_this_method": true, "net_moment_μB_per_formula_unit": 0.0}, "ground_state": {"method": "r²SCAN", "program": "dft", "energy_above_hull_meV_per_atom": 133}, "notes_on_the_results": {"notes": ["No lower state came from starting with parallel spins.", "By the formula's charges, its Te has a partly filled s shell, so in the real crystal those ions may split into two valences and open a gap. In our tests BaBiO₃, SrBiO₃ and BiO₂ were metals with one Bi site, but had gaps in lower forms with two."]}}